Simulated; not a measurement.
{"formula": "Ca2BiFeO6", "space_group": "C2/m", "property": "band gap", "method": {"name": "HSE06, without phonons or spin–orbit coupling, but for the values that name the coupling", "program": "dft", "known_error": "In our tests on 44 magnetic insulators of 3d metals, HSE06 missed the measured gap, mostly an edge of absorption, by 0.7 eV on average, and was usually too wide."}, "notes": ["Whether the gap is direct is judged in the zone of the magnetic cell, which is twice as large as the crystal's primitive cell and folds its bands.", "That is with the moments along c, and is only an estimate, since a magnet's band edges may be other states in the two methods.", "The remaining notes are on the crystal's structure and ground state.", "r²SCAN+U can choose the wrong magnetic order, or give one to a crystal that really has none."], "values": {"band_gap_eV": 2.13, "gap_type": "indirect", "least_direct_gap_eV": 2.34, "band_gap_with_spin_orbit_eV": 2.14, "sizes_of_the_largest_moments_within_atomic_spheres_μB": {"Fe": 4.01}}, "structure": {"cell": {"a": 9.647, "b": 5.623, "c": 5.609, "beta": 124.72}, "sites": [["Ca", "4i", 0.2482, 0, 0.7254], ["Bi", "2a", 0, 0, 0], ["Fe", "2d", 0, 0.5, 0.5], ["O", "4i", 0.255, 0, 0.1455], ["O", "8j", 0.0616, 0.255, 0.3178]], "relaxed_in": "r²SCAN+U (U = 2.5 eV on Fe)", "starting_structure": "a calculated one from the Alexandria database"}, "ground_state": {"method": "r²SCAN+U", "program": "dft", "energy_above_hull_meV_per_atom": 19, "band_gap_eV": 1.34, "band_gap_with_spin_orbit_eV": 1.35, "magnetic_order": "antiferromagnetic"}, "notes_on_the_results": {"notes": ["The gap with spin–orbit coupling is HSE06's, plus the 0.01 eV that the coupling adds to the gap in r²SCAN+U on this structure."]}, "run_times": {"this_property": ["HSE06 single point with band energies (20 atoms, 36 k-points, bands at 6 k-points, spin-polarised): 60 s on 16 vCPUs (AMD EPYC)."]}}